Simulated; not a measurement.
{"formula": "K5HF4", "space_group": "R-3m", "property": "effective masses", "method": {"name": "r²SCAN without spin–orbit coupling or phonons, as the bare bands' conductivity masses, averaged over each edge's carriers at 300 K", "program": "The DFT code and BoltzTraP2 26.3.1", "known_error": "We have no test on bands as narrow as its holes', whose masses depend strongly on the functional, and whose real carriers often hop as small polarons, while in our tests the electrons' masses of 12 semiconductors were 8% off HSE06's."}, "notes": ["A carrier's mass is the harmonic mean over directions.", "The distance to the next band is the least at one k-point, among the states within 0.1 eV of the edge.", "Values are capped at 50 mₑ. A heavier mass is only rough, and the interpolation's noise can make it far too light.", "Coordinates of k are in the reciprocal axes of the conventional cell.", "The remaining notes are on the crystal's structure and ground state.", "The gap in r²SCAN is typically 20 to 30% too narrow, by our tests."], "values": {"electron_mass_mₑ": 0.56, "electron_masses_by_direction_mₑ": {"in the ab plane": 0.58, "along c": 0.53}, "electron_density_of_states_mass_mₑ": 0.56, "effective_density_of_conduction_states_at_300_K_per_cm3": 1e+19, "conduction_bottom_at": "zone-boundary point k = (0, 0, 1.5)", "distance_to_the_next_conduction_band_eV": 0.56, "hole_mass_mₑ": 4.5, "hole_masses_by_direction_mₑ": {"in the ab plane": 3.0, "along c": "over 50"}, "hole_density_of_states_mass_mₑ": 6.7, "effective_density_of_valence_states_at_300_K_per_cm3": 4.3e+20, "valence_top_at": "near k = (0.33, 0.33, 0)", "distance_to_the_next_valence_band_eV": "over 3"}, "structure": {"cell": {"a": 3.799, "c": 46.507}, "sites": [["K", "3a", 0, 0, 0], ["K", "6c", 0, 0, 0.2026], ["K", "6c", 0, 0, 0.3986], ["H", "3b", 0, 0, 0.5], ["F", "6c", 0, 0, 0.098], ["F", "6c", 0, 0, 0.3007]], "relaxed_in": "r²SCAN", "starting_structure": "a calculated one from the Open Quantum Materials Database"}, "ground_state": {"method": "r²SCAN", "program": "dft", "energy_above_hull_meV_per_atom": 3, "magnetic_order": "none"}, "notes_on_the_results": {"notes": ["Holes, whose edge lies at a point near k = (0.33, 0.33, 0): 3.03 mₑ in the ab plane and over 100000 along c, with a harmonic mean of 4.54. Their density-of-states mass, with all bands and valleys, is 6.69 mₑ. At the edge's own wavevector, the next band lies 3.21 eV lower. Among the states within 0.1 eV of the edge, that vertical distance falls to about 3.03 eV."]}, "run_times": {"this_property": ["r²SCAN single point with band energies, 4 runs (10 atoms, 64 k-points): from 8 s (bands at 3 k-points) to 16 s (bands at 71 k-points) on 4 vCPUs (AMD EPYC), summing to 43 s.", "r²SCAN single point with band energies, 3 runs (10 atoms, 64 k-points): from 8 s (bands at 172 k-points) to 12 s (bands at 320 k-points) on 16 vCPUs (AMD EPYC), summing to 28 s.", "BoltzTraP2, band interpolation and Boltzmann transport (10 atoms, 3 bands, 239 irreducible k-points): 9 s on 4 vCPUs (Intel Xeon).", "Together these used 11 vCPU-minutes."]}}